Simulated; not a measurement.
{"formula": "NaMgF3", "space_group": "Pm-3m", "property": "Bader charges", "method": {"name": "r²SCAN, with Bader's analysis of the density", "program": "our DFT code", "known_error": "In our tests on over 100 crystals, our DFT code's and VASP's mean charges of an element differed by 0.01 e in the median, and by about 0.3 e at most, in perchlorates, where our DFT code's match a calculation with all the electrons."}, "notes": ["A Bader charge is not an oxidation state: in a salt it's usually smaller, and in an alloy it also counts how the atoms share the space.", "Our own script averages the atoms' charges, and gives any maximum of the density on a bond between two like atoms of a non-metal or metalloid to those atoms.", "The remaining notes are on the crystal's structure and ground state.", "A real form can lie above another if it is made at high pressure or temperature. DFT can also misrank two forms, as r²SCAN puts rutile above anatase, and hcp Co above bcc.", "The gap of a halide in r²SCAN is typically 25 to 35% too narrow, by our tests."], "values": {"mean_charges_e": {"Na": 0.93, "Mg": 1.79, "F": -0.9}, "mean_basin_volumes_Å3": {"Na": 9.5, "Mg": 4.2, "F": 15.0}}, "structure": {"cell": {"a": 3.887}, "sites": [["Na", "1a", 0, 0, 0], ["Mg", "1b", 0.5, 0.5, 0.5], ["F", "3c", 0, 0.5, 0.5]], "relaxed_in": "r²SCAN", "starting_structure": "a calculated one from the Materials Project"}, "ground_state": {"method": "r²SCAN", "program": "our DFT code", "energy_above_hull_meV_per_atom": 50, "magnetic_order": "none"}, "notes_on_the_results": {"notes": ["The remaining notes are on the crystal's structure and ground state.", "The crystal lies 50 meV per atom above another structure of this formula, a measured one (COD 9010943) in space group Pnma."]}, "run_times": {"this_property": ["Our DFT code, r²SCAN single point with Bader charges (5 atoms, 686 k-points): 4 s on 4 vCPUs (AMD EPYC)."]}}